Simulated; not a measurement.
{"formula": "AgCuF3", "space_group": "C2/c", "property": "Bader charges", "method": {"name": "r²SCAN+U (U = 3 eV on Cu), with Bader's analysis of the density", "program": "our DFT code", "known_error": "In our tests on over 100 crystals, our DFT code's and VASP's mean charges of an element differed by 0.01 e in the median, and by about 0.3 e at most, in perchlorates, where our DFT code's match a calculation with all the electrons."}, "notes": ["A Bader charge is not an oxidation state: in a salt it's usually smaller, and in an alloy it also counts how the atoms share the space.", "Our own script averages the atoms' charges, and gives any maximum of the density on a bond between two like atoms of a non-metal or metalloid to those atoms.", "The remaining notes are on the crystal's structure and ground state.", "In our tests on five chlorides and bromides, the gap in r²SCAN with a U was up to 1.5 eV too narrow. We have tested no fluoride, whose gap may be several eV too narrow.", "r²SCAN+U can choose the wrong magnetic order, or give one to a crystal that really has none.", "Where Cu is beyond divalent, the gap and the moments can be false: r²SCAN with a U gave both to LaCuO₃, whose films are paramagnetic metals (Wang et al., arXiv:2504.07369, 2025).", "With a U, an order of the d orbitals can distort a crystal far more than it really does."], "structure": {"cell": {"a": 9.428, "b": 5.765, "c": 5.698, "beta": 126.81}, "sites": [["Ag", "4e", 0, 0.2437, 0.25], ["Cu", "4c", 0.25, 0.25, 0], ["F", "4e", 0, 0.6537, 0.25], ["F", "8f", 0.1992, 0.023, 0.1787]], "relaxed_in": "r²SCAN+U (U = 3 eV on Cu)", "starting_structure": "a calculated one from the Materials Project"}, "values": {"mean_charges_e": {"Ag": 0.8, "Cu": 1.44, "F": -0.75}, "mean_basin_volumes_Å3": {"Ag": 18.1, "Cu": 8.6, "F": 11.8}}, "ground_state": {"method": "r²SCAN+U", "program": "our DFT code", "energy_above_hull_meV_per_atom": 1, "magnetic_order": "antiferromagnetic"}, "notes_on_the_results": {"notes": ["The remaining notes are on the crystal's structure and ground state.", "The crystal's relaxation began in space group R-3c with 10 atoms in the primitive cell, and didn't keep that symmetry."]}, "run_times": {"this_property": ["Our DFT code, r²SCAN+U single point with Bader charges (20 atoms, 150 k-points, spin-polarised): 61 s on 16 vCPUs (AMD EPYC)."]}}